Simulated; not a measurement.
{"formula": "Ti6Ni5Ga", "space_group": "P-1", "property": "relaxed structure and formation energy", "method": {"name": "r²SCAN", "program": "dft", "known_error": "On magnetic metals in our tests, it missed measured formation enthalpies by 0.08 eV per atom and volumes by 2% on average. Its competing phases and elements may have used any of our builds. Put on one zero, their energies agreed within 0.13 meV per atom in nine of ten, but about one magnetic run in fifty ended in another state."}, "notes": ["A learned potential took the relaxation's first steps, and DFT finished it. No distortion of lower symmetry was looked for, except any that an order of spins or orbitals brings, so the crystal may be unstable against one.", "The hull is built from a list of measured and predicted phases of these elements, in the same method. Most of those were relaxed by a learned potential and then loosely by DFT, which in a few left the potential's cell as it was.", "In our tests the cohesive energies of 22 transition metals missed by 0.4 eV per atom on average, and a compound carries its elements' errors in proportion.", "The states at the Fermi level are averaged over about 0.1 eV.", "A label such as Ti1 counts that element's sites, in the structure's order.", "The formation energy is relative to ω-Ti (lower in r²SCAN than its usual form), ferromagnetic fcc Ni and α-Ga.", "Our list of phases has no other structure of this formula, so none was compared.", "r²SCAN can give a metal moments that are too large, or that the real one lacks, and can choose the wrong order."], "caution": "Some of these results are doubtful; see the notes after them.", "structure": {"cell": {"a": 4.297, "b": 6.296, "c": 7.16, "alpha": 115.55, "beta": 106.47, "gamma": 91.08}, "sites": [["Ti", "2i", 0.1341, 0.3987, 0.335], ["Ti", "2i", 0.1781, 0.928, 0.367], ["Ti", "2i", 0.4721, 0.2164, 0.9563], ["Ni", "1a", 0, 0, 0], ["Ni", "2i", 0.3994, 0.7992, 0.6771], ["Ni", "2i", 0.4011, 0.3926, 0.6931], ["Ga", "1c", 0, 0.5, 0]], "relaxed_in": "r²SCAN", "before_relaxation": {"source": "a calculated one from the Alexandria database", "space_group": "P-1", "cell": {"a": 4.326, "b": 6.333, "c": 7.206, "alpha": 115.4, "beta": 106.65, "gamma": 91.17}, "sites": [["Ti", "2i", 0.133, 0.3979, 0.3337], ["Ti", "2i", 0.1772, 0.9275, 0.3662], ["Ti", "2i", 0.4718, 0.2167, 0.957], ["Ni", "1a", 0, 0, 0], ["Ni", "2i", 0.3948, 0.8001, 0.6722], ["Ni", "2i", 0.3985, 0.3898, 0.6916], ["Ga", "1c", 0, 0.5, 0]]}}, "values": {"formation_energy_eV_per_atom": -0.393, "energy_above_hull_meV_per_atom": 40, "cohesive_energy_eV_per_atom": 4.91, "band_gap_eV": 0.0, "states_at_fermi_level_per_eV_per_atom": 0.74, "unenhanced_sommerfeld_coefficient_mJ_per_K2_per_mol_of_atoms": 1.74, "density_g_per_cm3": 6.53, "volume_Å3_per_atom": 13.78, "magnetic_order": "ferromagnetic", "kind_of_order_is_decided_in_this_method": false, "net_moment_μB_per_formula_unit": 2.59, "dimensions_of_bonding": 3, "is_polar": false, "nearest_neighbours_Å": {"Ti–Ni": 2.38, "Ti–Ga": 2.65}, "neighbours": {"Ti1": "7 Ni at 2.38 to 2.67 Å, 1 Ga at 2.65 Å and 6 Ti (1 at 2.74 and 5 at 3.07 to 3.24 Å)", "Ti2": "7 Ni at 2.62 to 3.06 Å, 6 Ti at 2.65 to 3.24 Å and 1 Ga at 2.73 Å", "Ti3": "6 Ni at 2.47 to 2.68 Å, 2 Ga at 2.72 Å and 5 Ti at 2.90 to 3.22 Å", "Ni1": "8 Ti at 2.52 to 2.76 Å and 2 Ni at 2.75 Å", "Ni2": "8 Ti (7 at 2.38 to 2.65 and 1 at 3.06 Å) and 3 Ni (1 at 2.61, 1 at 2.75 and 1 at 2.79 Å)", "Ni3": "8 Ti at 2.47 to 2.98 Å, 2 Ni at 2.61 and 2.79 Å and 2 Ga at 2.71 and 3.03 Å [distorted anticuboctahedron]", "Ga": "8 Ti (2 at 2.65, 4 at 2.72 and 2 at 2.73 Å) and 4 Ni (2 at 2.71 and 2 at 3.03 Å)"}, "lowest_mixture_of_other_formulas": [{"formula": "TiNi", "space_group": "Cmcm", "share_of_atoms": 0.7, "formation_energy_eV_per_atom": -0.4, "structure_is_from": "the Materials Project"}, {"formula": "Ti2Ni2Ga", "space_group": "P4_2/mnm", "share_of_atoms": 0.167, "formation_energy_eV_per_atom": -0.515, "structure_is_by_analogy": true}, {"formula": "Ti5Ga3", "space_group": "I4/mcm", "share_of_atoms": 0.133, "formation_energy_eV_per_atom": -0.507, "structure_is_from": "the Materials Project"}], "energy_above_that_mixture_meV_per_atom": 40}, "notes_on_the_results": {"notes": ["The relaxed crystal is itself among the listed phases, one from Alexandria.", "The magnetic order is undecided, since the lowest states are too close to rank with confidence."]}, "run_times": {"relaxation_and_ground_state": ["The learned potential PET-OMat, first guess at the structure, which DFT may not use (12 atoms): 12 s on 4 vCPUs (AMD EPYC).", "r²SCAN single point (12 atoms, 72 k-points, spin-polarised): 29 s on 4 vCPUs (AMD EPYC).", "r²SCAN single point, 26 runs: from 9 s (12 atoms, 200 k-points, light settings) to 3.6 min (48 atoms, 168 k-points, spin-polarised) on 16 vCPUs (AMD EPYC), summing to 24 min.", "r²SCAN relaxation, 3 runs (spin-polarised): from 48 s (12 atoms, 240 k-points, 5 steps) to 9.9 min (48 atoms, 64 k-points, 11 steps) on 16 vCPUs (AMD EPYC), summing to 13 min.", "r²SCAN single point, 3 runs (24 atoms, spin-polarised, light settings): from 67 s (105 k-points) to 6.3 min (100 k-points) on 16 vCPUs (AMD EPYC), summing to 8.9 min.", "r²SCAN single point (24 atoms, 120 k-points, spin-polarised, light settings): 8.8 min on 32 vCPUs (AMD EPYC).", "r²SCAN single point with band energies, 2 runs (12 atoms, 672 k-points, spin-polarised): 83 s (bands at 348 k-points) and 84 s (bands at 349 k-points) on 16 vCPUs (AMD EPYC).", "Together these used 18 vCPU-hours."]}}